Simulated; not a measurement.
{"material": "amorphous SiO₂/largely crystalline HfO₂ with an oxide layer of 75% Po and 25% Lu", "family": "dipole layers between amorphous silica and largely crystalline hafnia", "design": {"dopant": "Lu", "codopant": "Po", "share": 75}, "added_cations_1e14_per_cm2": {"Lu": 1.81, "Po": 5.44}, "method": "Learned potentials made this structure. NEP89 quenched the two films, and PET-MAD relaxed them, and then, with every mass set to 25 u, melted the middle of the stack at 5000 K, held it at 3200 K for 4.5 ps, cooled it to 1400 K in 9 ps and then to 100 K, and relaxed it. r²SCAN at 500 eV (PAW, Γ point, dipole correction) then relaxed it for up to 12 steps, towards 0.12 eV/Å. Atoms tagged 0 stayed where the potentials put them, and those tagged 2 moved as one body. The undoped stacks' and crystalline oxides' values were calculated beforehand in the DFT code, with the same PAW files. A threshold shift is the vacuum step of a blank, which is the same stack with a layer of HfO₂, less this stack's.", "check_against_measurements": "This method missed its check: for six elements, differences between mean shifts were 0.32 V off, where 0.25 was allowed and predicting no change gives 0.44. That supports a large change's direction, and not its size. The other quantities are unchecked. No measured shift was compared for Lu. No measured shift was compared for Po.", "limits": "There is no silicon channel, gate metal or fixed charge, and the layer was put at the interface by hand. The potentials have no explicit long-range electrostatics. PET-MAD's energies favour large dipoles more than r²SCAN's do, so it probably exaggerates differences between layers. The slab's free faces can set its gap. The melt's height is fixed by an assumed volume for each oxide, which the added thickness mostly repeats.", "note": "This is one small glass. Its step scatters from glass to glass by 0.6 to 1.2 V, depending on the layer, so only the mean of many is a prediction. A state's shares are as the DFT code divides it among the atoms, and another division would give other shares.", "zero_of_the_shifts": "The blank only adds HfO₂ to HfO₂, which should shift nothing, yet its vacuum step lies 0.26 ± 0.05 V from that of the stack with no layer, for an unknown cause. So the zero of these shifts is unsure by about that much, and those from the blank were mostly more negative than the measured ones.", "threshold_shift_of_all_cells_V": {"mean": -0.796, "standard_error": 0.071, "cells": 125, "mean_from_the_stack_with_no_layer": -0.527}, "r2SCAN": {"vacuum_step_hafnia_less_silica_eV": -1.374, "slab_gap_eV": 3.576, "highest_filled_state_shares": {"Si": 0.0, "O": 0.94, "Hf": 0.03, "Po": 0.02, "Lu": 0.0}, "lowest_empty_state_shares": {"Si": 0.03, "O": 0.45, "Hf": 0.02, "Po": 0.48, "Lu": 0.01}, "threshold_shift_V": -0.931, "largest_force_left_eV_per_angstrom": 0.628, "dopants": {"Lu": {"effective_coordination_number": 5.95, "oxygen_bond_angstrom": 2.235, "share_of_its_oxygens_on_Si": 0.25, "share_of_its_oxygens_on_Hf": 0.75}, "Po": {"effective_coordination_number": 4.1, "oxygen_bond_angstrom": 2.129, "share_of_its_oxygens_on_Si": 0.24, "share_of_its_oxygens_on_Hf": 0.84}}, "Si_O_Si_bridges": 40, "oxygens_on_one_Si": 16, "O_O_bonds": 0}, "structure_from_the_learned_potentials": {"cell_angstrom": [10.5, 10.5, 30.0], "elements": "Si O Si Si Si O O Si O O Si O O O O O Si O Si O O O O Si O Si Si O O O O Si O O O Si Si Si O O O Si Si Si Si O Si O O O O O O Si O O Si O O O O O O O O O Si O O Si O O Hf Hf O O O O Hf O Hf O O O O O O O Hf O O O O Hf Hf O O O Hf Hf O O Hf Hf O O O Hf O O O O O O O Hf Hf O Hf O O O O O O O O Hf O Hf O Hf Hf O O Hf O Hf O Hf O Hf Hf O O O Po Lu Lu O O O Po Po O Po O O Po O O O O O Po O O", "tags": "00010100000110000111010101100011010000111011011010101100001101001110101121222121112211121121222212212221221122112221221111221112121121122122111111111111111111111111111", "positions_angstrom": [[4.517, 4.554, 6.478], [3.075, 4.313, 7.172], [4.161, 9.939, 6.495], [2.677, 3.242, 13.787], [8.043, 7.101, 6.561], [4.263, 0.458, 10.542], [4.951, 3.144, 5.822], [3.866, 0.668, 8.976], [1.1, 3.578, 8.838], [8.564, 9.489, 8.927], [5.426, 1.963, 6.839], [7.255, 3.431, 13.991], [7.087, 8.594, 14.397], [9.339, 2.092, 8.566], [1.422, 2.11, 6.731], [8.844, 5.83, 5.964], [1.598, 0.598, 7.312], [10.335, 4.235, 13.149], [0.315, 2.986, 12.177], [7.204, 8.314, 10.761], [9.036, 8.365, 6.623], [4.626, 8.397, 11.168], [6.899, 2.22, 7.404], [8.857, 6.964, 20.816], [2.257, 0.732, 8.79], [6.963, 9.692, 18.73], [8.568, 9.077, 10.451], [7.51, 6.721, 8.058], [4.508, 1.939, 8.193], [8.569, 0.456, 6.67], [10.115, 9.385, 13.184], [10.051, 7.884, 12.484], [5.689, 4.797, 7.585], [7.291, 2.885, 16.84], [2.621, 10.382, 6.276], [6.006, 6.187, 8.357], [9.541, 4.578, 6.68], [8.461, 1.982, 7.185], [5.92, 1.109, 15.093], [5.756, 6.26, 9.963], [9.857, 8.164, 10.893], [9.264, 9.726, 7.459], [5.908, 7.419, 11.116], [9.312, 0.277, 12.724], [1.624, 3.633, 7.285], [10.342, 1.515, 12.618], [7.313, 7.156, 13.708], [5.227, 0.574, 6.024], [8.115, 0.744, 13.688], [0.638, 4.596, 6.421], [10.427, 5.742, 15.1], [5.017, 7.252, 7.636], [5.25, 10.289, 12.986], [4.198, 9.852, 11.801], [9.304, 4.631, 8.314], [4.519, 5.859, 5.487], [5.155, 7.275, 6.01], [0.322, 10.137, 7.504], [9.064, 0.832, 18.296], [8.656, 10.467, 11.277], [6.736, 7.377, 5.626], [5.265, 7.802, 16.542], [4.384, 8.617, 5.589], [4.37, 9.854, 8.135], [8.395, 8.827, 18.769], [10.024, 3.375, 10.8], [0.757, 5.479, 13.744], [8.979, 3.137, 6.163], [2.14, 7.481, 15.707], [10.008, 3.449, 9.198], [6.197, 6.758, 12.583], [2.711, 9.833, 12.439], [3.569, 2.936, 22.993], [1.89, 6.962, 20.241], [8.812, 1.525, 22.507], [3.571, 1.564, 24.467], [1.822, 4.054, 22.69], [3.48, 0.287, 20.263], [0.07, 2.94, 22.988], [7.023, 2.665, 20.897], [5.265, 1.718, 20.21], [4.835, 1.054, 18.245], [5.318, 1.526, 22.507], [3.567, 6.824, 24.438], [1.646, 8.574, 18.875], [6.558, 6.254, 18.793], [7.371, 7.698, 20.9], [1.824, 9.311, 22.679], [3.256, 4.112, 19.0], [0.121, 0.212, 16.473], [7.07, 4.384, 24.511], [8.754, 3.269, 19.019], [3.566, 4.382, 24.513], [0.073, 8.194, 22.959], [5.318, 5.532, 24.076], [8.818, 4.051, 22.696], [3.153, 3.088, 17.179], [3.576, 9.62, 24.497], [8.823, 0.27, 24.084], [5.488, 9.518, 15.156], [5.318, 4.052, 22.701], [0.072, 4.384, 24.506], [7.072, 8.191, 22.963], [0.89, 6.337, 16.844], [0.069, 6.824, 24.431], [5.315, 6.779, 22.485], [3.519, 2.803, 20.743], [10.49, 4.408, 19.257], [5.327, 9.309, 22.682], [1.822, 6.784, 22.48], [4.109, 8.302, 14.228], [2.886, 5.776, 17.41], [7.067, 1.566, 24.468], [0.074, 9.622, 24.497], [0.072, 1.565, 24.458], [8.775, 1.66, 20.238], [3.574, 8.192, 22.96], [7.067, 6.824, 24.439], [7.093, 4.335, 18.391], [3.567, 8.035, 20.874], [8.873, 5.562, 20.089], [6.741, 9.925, 17.108], [8.814, 6.78, 22.481], [7.076, 9.621, 24.502], [3.961, 5.867, 19.744], [9.839, 2.629, 15.902], [10.33, 7.737, 20.861], [1.821, 5.532, 24.069], [5.534, 4.738, 16.74], [7.067, 2.938, 22.994], [0.002, 0.224, 20.173], [10.475, 9.675, 18.264], [8.819, 5.532, 24.072], [3.589, 10.272, 15.914], [1.728, 4.939, 20.222], [5.325, 0.27, 24.086], [1.826, 1.528, 22.505], [1.274, 2.3, 16.819], [8.822, 9.309, 22.68], [1.825, 0.27, 24.083], [7.011, 0.409, 19.828], [1.662, 1.37, 20.34], [5.382, 7.135, 20.261], [0.461, 6.368, 18.775], [8.547, 5.384, 17.242], [5.32, 3.411, 18.977], [4.248, 6.178, 15.883], [5.082, 2.548, 16.542], [8.628, 4.326, 15.269], [5.646, 8.849, 19.225], [1.907, 2.388, 14.919], [7.401, 6.152, 14.973], [3.539, 9.868, 18.357], [2.345, 9.256, 14.526], [1.817, 0.562, 18.201], [6.232, 1.908, 13.23], [4.273, 3.021, 13.953], [2.26, 4.878, 13.99], [8.566, 1.092, 16.289], [9.942, 7.954, 16.9], [0.793, 6.878, 12.854], [8.756, 7.084, 12.981], [1.945, 2.974, 12.309], [0.617, 4.299, 17.274], [7.877, 7.334, 17.018], [10.473, 2.775, 20.91], [1.44, 2.807, 18.957]]}, "structure_after_r2SCAN": {"cell_angstrom": [10.5, 10.5, 30.0], "elements": "Si O Si Si Si O O Si O O Si O O O O O Si O Si O O O O Si O Si Si O O O O Si O O O Si Si Si O O O Si Si Si Si O Si O O O O O O Si O O Si O O O O O O O O O Si O O Si O O Hf Hf O O O O Hf O Hf O O O O O O O Hf O O O O Hf Hf O O O Hf Hf O O Hf Hf O O O Hf O O O O O O O Hf Hf O Hf O O O O O O O O Hf O Hf O Hf Hf O O Hf O Hf O Hf O Hf Hf O O O Po Lu Lu O O O Po Po O Po O O Po O O O O O Po O O", "tags": "00010100000110000111010101100011010000111011011010101100001101001110101121222121112211121121222212212221221122112221221111221112121121122122111111111111111111111111111", "positions_angstrom": [[4.517, 4.554, 6.478], [3.075, 4.313, 7.172], [4.161, 9.939, 6.495], [2.222, 3.391, 13.951], [8.043, 7.101, 6.561], [4.18, 0.514, 10.558], [4.951, 3.144, 5.822], [3.866, 0.668, 8.976], [1.1, 3.578, 8.838], [8.564, 9.489, 8.927], [5.426, 1.963, 6.839], [6.916, 3.454, 13.968], [6.597, 8.737, 14.444], [9.339, 2.092, 8.566], [1.422, 2.11, 6.731], [8.844, 5.83, 5.964], [1.598, 0.598, 7.312], [9.946, 4.374, 13.135], [0.011, 3.104, 12.246], [6.871, 8.54, 10.701], [9.036, 8.365, 6.623], [4.308, 8.446, 11.098], [6.899, 2.22, 7.404], [8.154, 7.166, 20.758], [2.257, 0.732, 8.79], [6.311, 9.926, 18.665], [8.319, 9.175, 10.45], [7.51, 6.721, 8.058], [4.508, 1.939, 8.193], [8.569, 0.456, 6.67], [9.706, 9.528, 13.233], [9.628, 7.997, 12.603], [5.689, 4.797, 7.585], [6.665, 3.122, 16.864], [2.621, 10.382, 6.276], [6.006, 6.187, 8.357], [9.541, 4.578, 6.68], [8.461, 1.982, 7.185], [5.465, 1.254, 15.08], [5.671, 6.315, 9.948], [9.489, 8.178, 11.005], [9.264, 9.726, 7.459], [5.645, 7.539, 11.052], [8.938, 0.418, 12.72], [1.624, 3.633, 7.285], [9.967, 1.663, 12.718], [6.844, 7.293, 13.772], [5.227, 0.574, 6.024], [7.647, 0.825, 13.595], [0.638, 4.596, 6.421], [9.888, 5.896, 15.132], [5.017, 7.252, 7.636], [4.865, 10.355, 13.018], [3.888, 9.892, 11.778], [9.304, 4.631, 8.314], [4.519, 5.859, 5.487], [5.155, 7.275, 6.01], [0.322, 10.137, 7.504], [8.378, 1.012, 18.248], [8.433, 10.596, 11.22], [6.736, 7.377, 5.626], [4.736, 7.964, 16.538], [4.384, 8.617, 5.589], [4.37, 9.854, 8.135], [7.708, 9.021, 18.743], [9.901, 3.443, 10.786], [0.283, 5.611, 13.828], [8.979, 3.137, 6.163], [1.476, 7.796, 15.698], [10.008, 3.449, 9.198], [5.862, 6.911, 12.534], [2.368, 9.905, 12.323], [2.881, 3.182, 22.931], [1.029, 7.284, 20.214], [8.124, 1.771, 22.446], [2.883, 1.809, 24.406], [1.134, 4.3, 22.629], [2.804, 0.486, 20.198], [-0.618, 3.185, 22.927], [6.37, 2.936, 20.791], [4.597, 1.931, 20.144], [4.162, 1.229, 18.168], [4.629, 1.771, 22.445], [2.879, 7.069, 24.376], [0.94, 8.775, 18.737], [6.043, 6.536, 18.699], [6.69, 7.93, 20.843], [1.136, 9.556, 22.617], [2.674, 4.361, 18.973], [-0.621, 0.27, 16.367], [6.381, 4.63, 24.45], [8.194, 3.434, 18.959], [2.878, 4.627, 24.452], [-0.616, 8.44, 22.898], [4.629, 5.778, 24.015], [8.13, 4.297, 22.635], [2.551, 3.4, 17.109], [2.887, 9.866, 24.436], [8.134, 0.515, 24.023], [4.986, 9.668, 15.142], [4.629, 4.297, 22.639], [-0.617, 4.63, 24.444], [6.384, 8.436, 22.902], [0.25, 6.668, 16.875], [-0.62, 7.069, 24.369], [4.627, 7.024, 22.423], [2.866, 3.011, 20.697], [9.871, 4.615, 19.228], [4.638, 9.554, 22.62], [1.133, 7.029, 22.419], [3.59, 8.405, 14.234], [2.286, 6.166, 17.561], [6.378, 1.812, 24.407], [-0.615, 9.867, 24.436], [-0.617, 1.811, 24.396], [8.143, 1.856, 20.185], [2.885, 8.437, 22.899], [6.378, 7.07, 24.378], [6.498, 4.48, 18.467], [2.863, 8.179, 20.73], [8.196, 5.728, 20.108], [6.153, 10.148, 17.039], [8.125, 7.026, 22.42], [6.388, 9.866, 24.441], [3.744, 5.792, 19.822], [9.267, 2.821, 15.988], [9.62, 7.983, 20.798], [1.133, 5.778, 24.008], [4.892, 4.98, 16.744], [6.378, 3.183, 22.932], [-0.64, 0.459, 20.135], [9.749, 9.834, 18.148], [8.131, 5.777, 24.01], [3.072, 10.448, 15.837], [1.179, 5.284, 20.142], [4.636, 0.515, 24.024], [1.137, 1.773, 22.444], [0.703, 2.57, 16.845], [8.134, 9.554, 22.618], [1.137, 0.515, 24.021], [6.339, 0.634, 19.778], [1.014, 1.588, 20.296], [4.731, 7.366, 20.234], [-0.303, 6.587, 18.79], [7.911, 5.528, 17.284], [4.696, 3.535, 18.88], [3.624, 6.357, 15.957], [4.489, 2.772, 16.465], [8.062, 4.524, 15.347], [4.967, 9.085, 19.108], [1.336, 2.472, 14.941], [6.759, 6.253, 14.994], [2.888, 10.104, 18.276], [1.877, 9.434, 14.441], [1.156, 0.795, 18.095], [5.824, 1.986, 13.249], [3.799, 3.206, 14.217], [1.769, 5.015, 14.175], [7.962, 1.314, 16.234], [9.28, 8.13, 16.924], [0.39, 7.022, 12.972], [8.344, 7.233, 13.157], [1.629, 3.119, 12.424], [0.056, 4.579, 17.284], [7.115, 7.431, 17.08], [9.829, 3.019, 20.858], [0.844, 3.054, 18.95]]}, "run_times": ["melt and quench of 2 cells with the learned potential PET-MAD, 64 runs (167 atoms): 2,198 to 5,566 s each on 4 vCPUs (AMD EPYC, Intel Xeon).", "r²SCAN relaxation, 126 runs (167 atoms): 464 to 2,508 s each on 16 vCPUs (AMD EPYC, Intel Xeon).", "HSE06 single point, 4 runs (167 atoms): 649 to 1,400 s each on 16 vCPUs (AMD EPYC, Intel Xeon)."]}